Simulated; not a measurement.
{"formula": "Nb14VSn", "space_group": "P4/mmm", "property": "Bader charges", "method": {"name": "r²SCAN, with Bader's analysis of the density", "program": "our DFT code", "known_error": "In our tests on over 100 crystals, our DFT code's and VASP's mean charges of an element differed by 0.01 e in the median, and by about 0.3 e at most, in perchlorates, where our DFT code's match a calculation with all the electrons."}, "notes": ["Sites are numbered by element in the order of the structure's list, and are given only where an element's atoms differ by 0.05 e or more.", "A Bader charge is not an oxidation state: in a salt it's usually smaller, and in an alloy it also counts how the atoms share the space.", "Our own script averages the atoms' charges, and gives any maximum of the density on a bond between two like atoms of a non-metal or metalloid to those atoms.", "Electrons between the atoms, as in an electride, count as an atom's unless the density has a maximum there.", "The values leave out spin–orbit coupling.", "The remaining notes are on the crystal's structure and ground state.", "r²SCAN can give a metal moments that are too large, or that the real one lacks, and can choose the wrong order."], "caution": "The crystal's structure or ground state is in some doubt; see the notes after the results.", "values": {"mean_charges_e": {"Nb": 0.05, "V": 0.29, "Sn": -0.96}, "charges_of_unlike_sites_e": {"Nb1": -0.17, "Nb2": 0.04, "Nb3": 0.02, "Nb4": 0.1, "Nb5": 0.07}, "mean_basin_volumes_Å3": {"Nb": 18.0, "V": 13.9, "Sn": 23.1}}, "structure": {"cell": {"a": 6.62, "c": 6.585}, "sites": [["Nb", "1a", 0, 0, 0], ["Nb", "1c", 0.5, 0.5, 0], ["Nb", "2e", 0, 0.5, 0.5], ["Nb", "2f", 0, 0.5, 0], ["Nb", "8r", 0.2427, 0.2427, 0.2458], ["V", "1b", 0, 0, 0.5], ["Sn", "1d", 0.5, 0.5, 0.5]], "relaxed_in": "r²SCAN", "starting_structure": "a calculated one from the Alexandria database"}, "ground_state": {"method": "r²SCAN", "program": "our DFT code", "energy_above_hull_meV_per_atom": 40, "magnetic_order": "antiferromagnetic", "kind_of_order_is_decided_in_this_method": false}, "notes_on_the_results": {"notes": ["The remaining notes are on the crystal's structure and ground state.", "The magnetic order is undecided, since the orders that were compared may have ended in different structures or states."]}, "run_times": {"this_property": ["Our DFT code, r²SCAN single point with Bader charges (32 atoms, 7×7×7 k-mesh, spin-polarised): 2.6 min on 16 vCPUs (Intel Xeon)."]}}